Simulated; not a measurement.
{"formula": "Pd3Cu5Au3", "space_group": "Cm", "property": "Mössbauer parameters", "of": {"nucleus": "197Au"}, "method": {"name": "r²SCAN", "program": "dft", "known_error": "Those of linear gold(I) were 11 to 38% too small, and those of square-planar gold(III) up to 1.9 mm/s off, most of all where the measured one is near zero."}, "notes": ["Spin–orbit coupling is left out, which can move the gradients at and beside Au. In our tests it moved some heavy elements' by next to nothing, and Bi's in Bi₂Se₃ by over half."], "values": {"sites": {"Au1": {"isomer_shift_mm_per_s": null, "quadrupole_splitting_mm_per_s": -0.8, "Vzz_1e21_V_per_m2": -7.03, "asymmetry": 0.68, "Vzz_axis": "at 46° to its shortest bond (to Pd)"}, "Au2": {"isomer_shift_mm_per_s": null, "quadrupole_splitting_mm_per_s": -0.44, "Vzz_1e21_V_per_m2": -4.09, "asymmetry": 0.39, "Vzz_axis": "at 57° to its shortest bond (to Cu)"}, "Au3": {"isomer_shift_mm_per_s": null, "quadrupole_splitting_mm_per_s": -0.83, "Vzz_1e21_V_per_m2": -7.27, "asymmetry": 0.68, "Vzz_axis": "at 42° to its shortest bond (to Cu)"}}}, "structure": {"cell": {"a": 13.879, "b": 3.81, "c": 6.127, "beta": 105.93}, "sites": [["Pd", "2a", 0, 0, 0], ["Pd", "2a", 0.2669, 0, 0.3464], ["Pd", "2a", 0.5515, 0, 0.7338], ["Cu", "2a", 0.1796, 0, 0.8983], ["Cu", "2a", 0.3605, 0, 0.807], ["Cu", "2a", 0.4516, 0, 0.2592], ["Cu", "2a", 0.6333, 0, 0.1728], ["Cu", "2a", 0.726, 0, 0.622], ["Au", "2a", 0.0915, 0, 0.4488], ["Au", "2a", 0.8106, 0, 0.0588], ["Au", "2a", 0.9052, 0, 0.5422]], "relaxed_in": "r²SCAN", "starting_structure": "a calculated one from the Alexandria database"}, "ground_state": {"method": "r²SCAN", "program": "dft", "energy_above_hull_meV_per_atom": 38, "magnetic_order": "none"}, "notes_on_the_results": {"notes": ["The parameters are for atoms at rest. Velocities are for the γ ray of 77.3 keV. The splitting has the sign of eQVzz, for the ground level's tabulated quadrupole moment Q of +547 mb (Stone, IAEA, INDC(NDS)-0833, 2021). A site's number counts its element's sites in the structure's order.", "At Au1 the isomer shift comes out as +1.95 mm/s.", "At Au2 the isomer shift comes out as +1.97 mm/s.", "At Au3 the isomer shift comes out as +1.42 mm/s.", "By Löwdin's projections in the DFT code, Au1's d orbitals hold 9.74 electrons, and dxy + dx²−y² − (dxz + dyz)/2 − dz² is +0.01, with z along the axis of Vzz; Au2's d orbitals hold 9.75 electrons, and dxy + dx²−y² − (dxz + dyz)/2 − dz² is 0.00, with z along the axis of Vzz; Au3's d orbitals hold 9.74 electrons, and dxy + dx²−y² − (dxz + dyz)/2 − dz² is 0.00, with z along the axis of Vzz. These counts move charge from anions to cations, so they compare only between sites with like neighbours, and to about 0.03 electron. A positive imbalance makes Vzz more positive, but uneven p orbitals, which aren't counted, often outweigh it.", "The isomer shift is against a source in Pt, from the density at the nucleus by a straight line that is fitted to the measured shifts of 12 sites. It misses those by nearly a fifth of their range, so the shift isn't given as a value."]}, "run_times": {"this_property": ["r²SCAN single point with electric field gradients (11 atoms, 1,280 k-points): 70 s on 16 vCPUs (Intel Xeon).", "r²SCAN single point with electric field gradients on a coarser k-mesh as a check (11 atoms, 600 k-points): 52 s on 4 vCPUs (Intel Xeon).", "r²SCAN single point (11 atoms, 600 k-points): 50 s on 16 vCPUs (AMD EPYC).", "Together these used 35 vCPU-minutes."]}}